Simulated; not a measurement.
{"formula": "Co2P3O10", "space_group": "P-1", "property": "surface energy and band edges", "of": {"face": "(1 0 0)", "termination": "O, with 2 O at 0.26 Å beneath it as cut"}, "method": {"name": "r²SCAN+U (U = 2.3 eV on Co) on a slab", "program": "dft"}, "notes": ["The cut breaks 5.2 Co–O (1.93 to 2.23 Å) bonds per nm², for the two new faces together.", "In the slab, the orbitals that have a U started from the crystal's own filling. The free atoms were slightly shaken. The outer ions' other fillings weren't searched, and one may lie lower.", "The slab is bare and stoichiometric. A learned potential (PET-OMat) chose its cut and starting positions, from which r²SCAN+U relaxed it.", "The remaining notes are on the crystal's structure and ground state.", "In our tests on oxides, the gap in r²SCAN with a U missed measured ones by 0.5 eV on average, and was about as often too wide as too narrow.", "r²SCAN+U can choose the wrong magnetic order, or give one to a crystal that really has none."], "caution": "Some of these results are doubtful; see the notes after them.", "structure": {"cell": {"a": 7.734, "b": 7.763, "c": 9.861, "alpha": 88.29, "beta": 116.52, "gamma": 118.84}, "sites": [["Co", "2i", 0.2905, 0.284, 0.494], ["Co", "2i", 0.2945, 0.8152, 0.012], ["P", "2i", 0.1693, 0.5459, 0.2444], ["P", "2i", 0.1846, 0.9308, 0.2569], ["P", "2i", 0.2029, 0.0832, 0.7508], ["O", "2i", 0.0664, 0.1141, 0.8246], ["O", "2i", 0.0734, 0.6386, 0.8225], ["O", "2i", 0.0451, 0.8905, 0.627], ["O", "2i", 0.1621, 0.7286, 0.3086], ["O", "2i", 0.333, 0.5145, 0.3848], ["O", "2i", 0.2377, 0.5996, 0.1214], ["O", "2i", 0.2474, 0.9583, 0.1295], ["O", "2i", 0.3137, 0.2719, 0.7015], ["O", "2i", 0.3401, 0.1004, 0.3977], ["O", "2i", 0.3813, 0.0604, 0.898]], "relaxed_in": "r²SCAN+U (U = 2.3 eV on Co)", "starting_structure": "a calculated one from the Materials Project", "slab": {"atoms": 60, "thickness_A": 11.8, "surface_cell": {"a": 7.76, "b": 9.86, "gamma": 88.3}}}, "values": {"surface_energy_J_per_m2": null, "ionisation_energy_eV": null, "electron_affinity_eV": null}, "ground_state": {"method": "r²SCAN+U", "program": "dft", "energy_above_hull_meV_per_atom": 52, "magnetic_order": "antiferromagnetic", "kind_of_order_is_decided_in_this_method": false}, "notes_on_the_results": {"notes": ["The slab, or the cell that it's set against, may not have kept the crystal's state of spins and orbitals, since the slab has under a quarter of that cell's gap. So its figures are unreliable, and none is given as a value.", "The remaining notes are on the crystal's structure and ground state.", "The crystal's relaxation moved far from the starting structure.", "Another structure of this formula, one from the Materials Project in space group P2_1/m, lies 26 meV per atom below the crystal."], "on_the_method": {"known_error": "None applies, since it gives no value."}}, "run_times": {"this_property": ["The learned potential PET-OMat, first guess at the structure, which DFT may not use (30 atoms): 14 s on 4 vCPUs (AMD EPYC).", "The learned potential PET-OMat, screening and relaxations of candidate slabs, 3 runs (at most 96 atoms): from 2.5 min (1 face) to 18 min (14 faces) on 16 vCPUs, summing to 25 min.", "r²SCAN+U relaxation in a fixed cell, 9 runs (spin-polarised): from 2.3 min (30 atoms, 72 k-points, 8 steps) to 6.0 min (90 atoms, 9 k-points, cell with vacuum, 9 steps) on 16 vCPUs (AMD EPYC), summing to 38 min.", "r²SCAN+U single point, 11 runs (spin-polarised): from 36 s (60 atoms, 6 k-points, cell with vacuum) to 6.3 min (30 atoms, 462 k-points) on 16 vCPUs, summing to 21 min.", "r²SCAN+U single point with band energies, 4 runs (spin-polarised): from 21 s (30 atoms, 3×3×3 k-mesh, bands at 1 k-point) to 4.5 min (90 atoms, 12 k-points, bands at 17 k-points, cell with vacuum) on 16 vCPUs (AMD EPYC), summing to 10 min.", "HSE06 single point with band energies (30 atoms, 3×3×3 k-mesh, bands at 3 k-points, spin-polarised): 87 s on 32 vCPUs (AMD EPYC).", "HSE06 single point, with its SCF unconverged, 2 runs (60 atoms, 6 k-points, spin-polarised, cell with vacuum): 13 to 17 min each on 16 vCPUs (AMD EPYC).", "HSE06 single point, unfinished, 2 runs (60 atoms, 6 k-points, spin-polarised, cell with vacuum): 6.3 h each on 16 vCPUs.", "Together these used 234 vCPU-hours.", "These runs were for 3 cuts of its faces together."]}}